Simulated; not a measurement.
{"formula": "Ca3LaP2N", "space_group": "Immm", "property": "phonon spectrum", "method": {"name": "harmonic phonons by finite displacements in r²SCAN", "program": "Our DFT code for the forces and phonopy 4.13 for the interpolation, with our own scripts for the force constants and sums", "known_error": "In our tests of r²SCAN, 11 of 136 crystals with a measured structure had an imaginary mode, and in 7 crystals whose lowest mode was at 20i to 73i cm⁻¹, VASP's lay within 9 cm⁻¹ of it."}, "notes": ["The force constants are from frozen waves at 5 distinct wavevectors, on a superlattice that is at least 9 Å across.", "The LO–TO splitting is from Born charges and ε∞ found by perturbation theory in our DFT code with r²SCAN.", "The optical frequencies at Γ are without the shift of the longitudinal modes.", "The zone's boundary is listed only where a wave doubles the cell.", "The dispersion's lines are in the reciprocal axes of the conventional cell, and run from Γ up to the wave that doubles the primitive cell. A point with * is interpolated, which is least sure for the lowest branches, and can make a real mode imaginary. At ζ = 0 the longitudinal modes have their shift for that direction. On a superlattice under 10 Å across, a low mode with * can be off by half or more, as one was in our test of HfVGe.", "A negative frequency is an imaginary one.", "Wavevectors q are in the reciprocal axes of the conventional cell."], "caution": "Some of these results are doubtful; see the notes after them.", "structure": {"cell": {"a": 4.659, "b": 4.799, "c": 14.994}, "sites": [["Ca", "2a", 0, 0, 0], ["Ca", "4j", 0.5, 0, 0.1734], ["La", "2c", 0.5, 0.5, 0], ["P", "4j", 0.5, 0, 0.3631], ["N", "2b", 0, 0.5, 0.5]], "relaxed_in": "r²SCAN", "starting_structure": "a calculated one from the Alexandria database"}, "values": {"has_imaginary_modes": true, "most_imaginary_frequency_cm-1": -116, "most_imaginary_at": "q = (1/2, 0, 1/2)", "highest_frequency_cm-1": 587, "optical_frequencies_at_gamma_cm-1": [-78, -3, 59, 91, 100, 114, 122, 124, 148, 172, 198, 212, 215, 219, 283, 288, 318, 390], "highest_longitudinal_frequency_at_gamma_cm-1": 484, "frequencies_at_zone_boundary_cm-1": {"q = (1/2, 0, 1/2)": [-116, 39, 70, 71, 84, 100, 118, 120, 138, 150, 157, 168, 204, 209, 214, 225, 256, 274, 332, 336, 473], "q = (1/2, 1/2, 0)": [-70, -23, 28, 37, 95, 127, 129, 139, 166, 169, 181, 181, 201, 204, 208, 215, 263, 273, 344, 495, 556], "q = (0, 0, 1)": [-23, 25, 53, 63, 67, 80, 83, 91, 120, 122, 141, 162, 162, 194, 199, 216, 222, 318, 319, 339, 390], "q = (0, 1/2, 1/2)": [18, 67, 70, 76, 92, 100, 120, 124, 147, 150, 165, 173, 195, 214, 226, 233, 237, 269, 287, 436, 587]}, "dispersion_cm-1": {"(ζ, 0, 0)": {"ζ = 0": [-78, 0, 0, 0, 23, 59, 91, 100, 122, 124, 148, 172, 198, 212, 215, 218, 241, 283, 288, 318, 442], "ζ = 1/4*": [-98, 47, 55, 58, 78, 90, 95, 105, 132, 134, 139, 187, 191, 196, 222, 234, 270, 277, 290, 325, 458], "ζ = 1/2*": [-116, 37, 69, 77, 82, 101, 119, 119, 135, 150, 162, 168, 196, 209, 216, 226, 264, 267, 332, 336, 473], "ζ = 3/4*": [-89, -14, 70, 74, 81, 82, 93, 105, 118, 145, 174, 176, 187, 189, 202, 219, 279, 291, 296, 325, 445], "ζ = 1": [-23, 25, 53, 63, 67, 80, 83, 91, 120, 122, 141, 162, 162, 194, 199, 216, 222, 318, 319, 339, 390]}, "(0, ζ, 0)": {"ζ = 0": [-78, -3, 0, 0, 0, 91, 93, 100, 114, 124, 148, 172, 180, 204, 212, 215, 219, 283, 288, 390, 484], "ζ = 1/4*": [-54, 42, 54, 60, 99, 99, 101, 101, 123, 133, 169, 181, 187, 203, 217, 227, 229, 278, 282, 412, 539], "ζ = 1/2*": [13, 65, 70, 78, 92, 102, 112, 138, 144, 147, 165, 168, 203, 216, 225, 230, 233, 278, 281, 436, 587], "ζ = 3/4*": [-73, 55, 64, 75, 80, 98, 107, 109, 138, 144, 162, 163, 188, 203, 211, 217, 229, 290, 294, 412, 499], "ζ = 1": [-23, 25, 53, 63, 67, 80, 83, 91, 120, 122, 141, 162, 162, 194, 199, 216, 222, 318, 319, 339, 390]}, "(0, 0, ζ)": {"ζ = 0": [-3, 0, 0, 0, 31, 59, 91, 100, 114, 122, 148, 149, 172, 198, 212, 219, 276, 283, 318, 339, 390], "ζ = 1/4*": [9, 19, 21, 28, 34, 60, 90, 98, 115, 121, 147, 149, 171, 198, 211, 220, 259, 297, 318, 339, 390], "ζ = 1/2*": [17, 17, 36, 40, 62, 64, 88, 93, 118, 121, 145, 149, 167, 198, 209, 221, 237, 309, 318, 339, 390], "ζ = 3/4*": [-17, 23, 49, 55, 65, 85, 85, 85, 120, 121, 143, 155, 164, 199, 202, 221, 222, 316, 318, 339, 390], "ζ = 1": [-23, 25, 53, 63, 67, 80, 83, 91, 120, 122, 141, 162, 162, 194, 199, 216, 222, 318, 319, 339, 390]}}, "density_of_states": {"bin_width_cm-1": 40, "percent_of_modes": [3, 12, 13, 14, 16, 13, 7, 5, 2, 1, 2, 3, 2, 1, 1], "percent_imaginary": 5.7}, "mean_frequency_cm-1": null, "zero_point_energy_meV_per_atom": null, "vibrational_entropy_J_per_K_mol_atoms": null, "isochoric_heat_capacity_J_per_K_mol_atoms": null}, "ground_state": {"method": "r²SCAN", "program": "our DFT code", "energy_above_hull_meV_per_atom": 60, "magnetic_order": "none"}, "notes_on_the_results": {"notes": ["There are imaginary modes at 4 of the 5 wavevectors that were calculated. The lowest calculated mode is 116i cm⁻¹ at q = (1/2, 0, 1/2). It has 67% of its kinetic energy on N, 14% on La and 12% on P, and moves the atoms mostly along c. N moves furthest. So the crystal would distort at 0 K, unless zero-point motion prevents it. Heat can make such a structure stable, which harmonic phonons can't show.", "The sums over the modes don't count as values, since they need every mode to be real. With every imaginary mode, which is 5.7% of all, taken as a real one of the same size, the sums over the zone give a mean frequency of 184 cm⁻¹, a zero-point energy of 34.2 meV per atom, and at 298 K an entropy of 34.4 and a heat capacity of 22.9 J/(K·mol of atoms).", "The remaining notes are on the crystal's structure and ground state.", "At its size, the gap in r²SCAN is typically 20 to 40% too narrow, by our tests, and can be under half the real one."]}, "run_times": {"this_property": ["Our DFT code, r²SCAN single point (7 atoms, 288 k-points): 10 s on 4 vCPUs (AMD EPYC).", "Our DFT code, r²SCAN single point, 39 runs: from 8 s (7 atoms, 288 k-points) to 22 s (14 atoms, 144 k-points) on 16 vCPUs (AMD EPYC), summing to 10 min.", "Our DFT code, r²SCAN DFPT permittivity and Born charges with their ground state (7 atoms, 147 k-points, 588-point k-mesh for the density and further k-points of its own for the field's response): 45 s on 16 vCPUs (AMD EPYC).", "phonopy, phonon spectrum and thermal properties from given force constants (7 atoms): 2 s on 4 vCPUs (Intel Xeon).", "phonopy, phonon density of states from given force constants (7 atoms): 2 s on 4 vCPUs (Intel Xeon).", "phonopy, phonon dispersion from given force constants (7 atoms): 2 s on 4 vCPUs (Intel Xeon).", "Together these used 2.9 vCPU-hours."]}}